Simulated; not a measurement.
{"formula": "CuInZrSe3", "space_group": "Cmcm", "property": "point defect", "of": {"defect": "interstitial Se"}, "method": {"name": "HSE06 supercell at one k-point, with the atoms held where r²SCAN left them after a search in PBEsol, and corrected for its size", "program": "VASP 6.6.1, with our DFT code for the band gap and the permittivities, and pydefect 0.10.1 for the correction"}, "notes": ["Charges from 0 to −2 were calculated, in a supercell of 60 atoms whose images lie 10.1 Å apart. There, at one mean-value k-point, away from Γ, VASP relaxed nine defect structures with PBEsol, and then, with r²SCAN, the best at each charge that the defect held. A relaxation stops, often at its first step in the second functional, once it is predicted to gain under 4 meV more in the first or 8 meV in the second, and that gain is counted. One that runs out of steps may have up to 50 meV left. The size correction (after Kumagai and Oba) uses a static permittivity of 40 to 75 by axis, from our DFT code's perturbation theory with r²SCAN. That functional gives this crystal a direct gap of only 0.44 eV, so the permittivity is a rough one, from a coarse k-mesh that avoids the points of high symmetry.", "Only its likeliest places were calculated, so a lower one may have been missed. Only the nearest neighbours are listed, so longer bonds may be left out.", "The remaining notes are on the crystal's structure and ground state.", "r²SCAN puts Cu's and Ag's filled d levels too high, so such a compound's gap is typically 0.6 to 1.1 eV too narrow, and can close."], "caution": "Some of these results are doubtful; see the notes after them.", "values": {"host_band_gap_eV": 0.79, "stable_charges": [0], "further_charges_may_be_stable": true, "transition_levels": []}, "structure": {"cell": {"a": 3.845, "b": 14.425, "c": 10.137}, "sites": [["Cu", "4c", 0, 0.4647, 0.25], ["In", "4c", 0, 0.749, 0.25], ["Zr", "4a", 0, 0, 0], ["Se", "4c", 0, 0.0691, 0.25], ["Se", "8f", 0, 0.3716, 0.0532]], "relaxed_in": "r²SCAN", "starting_structure": "a calculated one from the Alexandria database"}, "ground_state": {"method": "r²SCAN", "program": "our DFT code", "energy_above_hull_meV_per_atom": 51, "magnetic_order": "none"}, "notes_on_the_results": {"notes": ["VASP then ran HSE06 on three of the defect's structures and on the perfect cell, with the atoms held. Those are the states that were stable in r²SCAN or might become so, and the hybrid hasn't tested any other charge. The valence-band top is the perfect cell's highest level, moved by r²SCAN's step from its k-point to the true top, and the gap of 0.8 eV is HSE06's by our DFT code.", "The defect is neutral at every Fermi level, with no level found in the gap. No positive state was found to be stable in the gap. No negative state was found to be stable in the gap (though the crossing (0/−2) lies only 0.03 eV inside the conduction band).", "Counting from the valence-band top, the study from r²SCAN's energies, in the same gap, has (0/−2) at 0.77 eV.", "At a charge of 0, it has 2 Se at 2.45 to 2.59 Å and 1 Zr at 2.56 Å, and one In atom has moved 0.7 Å away from it.", "No run was made at a positive charge, since the search stops where PBEsol shows no level of the defect's own for more holes, so such a state isn't ruled out. Not every starting structure settled in the search for a distortion that traps a hole at a charge of −2, so a lower state at a charge of −1 may have been missed."], "on_the_method": {"known_error": "This sort of defect wasn't checked systematically, but donors' levels deeper than 0.1 eV were 0.3 eV from measured ones on average, and anion vacancies' 0.5 eV."}}, "run_times": {"this_property": ["Our DFT code, r²SCAN single point, 2 runs (12 atoms): 12 s (48 k-points) and 21 s (144 k-points) on 4 vCPUs (AMD EPYC).", "Our DFT code, HSE06 single point with band energies (12 atoms, 81 k-points, bands at 4 k-points): 4.2 min on 16 vCPUs (AMD EPYC).", "Our DFT code, HSE06 single point (12 atoms, 81 k-points): 1.8 min on 16 vCPUs (AMD EPYC).", "Our DFT code, r²SCAN single point with band energies (12 atoms, 80 k-points, bands at 4 k-points): 17 s on 4 vCPUs (AMD EPYC).", "Our DFT code, r²SCAN DFPT permittivity and Born charges with their ground state (12 atoms, 48 k-points): 4.4 min on 16 vCPUs (AMD EPYC).", "Our DFT code, r²SCAN DFPT Γ-point phonons with their ground state (12 atoms, 48 k-points): 22 min on 16 vCPUs (AMD EPYC).", "pydefect, finite-size charge corrections, 8 runs: 2 to 3 s each on 4 vCPUs, summing to 17 s.", "Its runs, timed or not, include those on the perfect crystal, and the semilocal search for the defect's structures."]}}